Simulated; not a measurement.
{"formula": "MgMn6GaGe5", "space_group": "Cm", "property": "orbital make-up of the electronic states", "method": {"name": "r²SCAN, with Löwdin's projections of the states", "program": "our DFT code", "known_error": "In our tests on 61 crystals, our DFT code and VASP agreed within 0.05 eV on a centre and 1 point on a share nine times in ten, but another choice of orbitals often changes a share by 10 to 60% of itself, and typically moves a centre by 0.1 eV, or by 0.3 for an early metal's d and 0.7 for a metal's p."}, "notes": ["Our DFT code projects the states on free atoms' orbitals, made orthogonal by Löwdin's method, and our own script averages over energy, so counts and shares are approximate.", "A shell's centre is the mean energy of the middle 80% of its filled states, over all its element's atoms, and its marks are the means around their 10% and 90% points. Its count includes its share of the bonds, so a formally empty shell has one too.", "Energies are from the Fermi level, and states are counted down to −12 eV, or −17 for Ga 4s, Ga 4p, Ge 4s and Ge 4p. A shell may have gaps between its marks, so its centre is a mean and needn't be a level. Weight in a distant band can pull a mark far out, and the centre too.", "Densities of states are of both spins, and are converged to about 5%, except beside narrow peaks and in dips. Those at the Fermi level are averaged over about 0.1 eV, so beside a steep edge they take in its tail.", "The rest of the states lies in shells that aren't named, such as most elements' outer s, or in no orbital, as between the atoms. Most metals' empty p shells aren't projected on, so their neighbours' counts and shares take in part of that weight.", "The remaining notes are on the crystal's structure and ground state.", "r²SCAN can give a metal moments that are too large, or that the real one lacks, and can choose the wrong order.", "r²SCAN's large moments on Mn made several metals' volumes over 5% too large in our tests."], "values": {"filled_shells": {"Mn 3d": {"electrons_per_atom": 5.8, "centre_eV": -2.66, "lower_mark_eV": -4.7, "upper_mark_eV": -0.8}, "Ga 4s": {"electrons_per_atom": 1.3, "centre_eV": -6.32, "lower_mark_eV": -8.9, "upper_mark_eV": -2.3}, "Ga 4p": {"electrons_per_atom": 2.5, "centre_eV": -3.19, "lower_mark_eV": -8.8, "upper_mark_eV": -0.6}, "Ge 4s": {"electrons_per_atom": 1.5, "centre_eV": -9.04, "lower_mark_eV": -11.3, "upper_mark_eV": -3.9}, "Ge 4p": {"electrons_per_atom": 3.1, "centre_eV": -3.62, "lower_mark_eV": -7.2, "upper_mark_eV": -1.0}}, "states_at_the_fermi_level_per_eV_per_atom": 0.33, "mean_states_per_eV_per_atom_in_ranges_from_the_fermi_level": {"−1.5 to 0 eV": 0.58, "−0.3 to 0 eV": 0.39, "0 to 0.3 eV": 0.39, "0 to 1.5 eV": 0.59}, "shares_at_the_fermi_level_percent": {"Mn 3d": 65, "Ge 4p": 20, "Ga 4p": 5, "Ge 4s": 2, "Ga 4s": 1, "the rest": 6}, "states_at_the_fermi_level_per_eV_per_atom_of_its_element": {"Mn 3d": 0.47, "Ga 4s": 0.041, "Ga 4p": 0.21, "Ge 4s": 0.017, "Ge 4p": 0.18}}, "structure": {"cell": {"a": 9.148, "b": 5.299, "c": 8.093, "beta": 90}, "sites": [["Mg", "2a", 0, 0, 0], ["Mn", "2a", 0.4988, 0, 0.2406], ["Mn", "2a", 0.4991, 0, 0.7278], ["Mn", "4b", 0.2504, 0.2485, 0.231], ["Mn", "4b", 0.2509, 0.2488, 0.7394], ["Ga", "2a", 0.0043, 0, 0.3365], ["Ge", "2a", 0.0054, 0, 0.6564], ["Ge", "2a", 0.3199, 0, 0.4824], ["Ge", "2a", 0.3359, 0, 0.987], ["Ge", "2a", 0.6609, 0, 0.9877], ["Ge", "2a", 0.6736, 0, 0.4809]], "relaxed_in": "r²SCAN", "starting_structure": "a calculated one, made by putting other elements into a structure from the Materials Project or the Crystallography Open Database and relaxing it with the learned potential PET-OMat"}, "ground_state": {"method": "r²SCAN", "program": "our DFT code", "energy_above_hull_meV_per_atom": 64, "magnetic_order": "antiferromagnetic"}, "notes_on_the_results": {"notes": ["Within 1.5 eV of the Fermi level the density of states, per eV and atom and averaged over about 0.1 eV, is highest (0.82) at +1.15 eV. Within 1.5 eV of the Fermi level it is lowest (0.33) at the Fermi level.", "The remaining notes are on the crystal's structure and ground state.", "The crystal's structure is within 0.1 Å of space group Cmm2.", "The crystal's relaxation began in space group P6mm with 13 atoms in the primitive cell, and didn't keep that symmetry."]}, "run_times": {"this_property": ["Our DFT code, r²SCAN single point with density of states (26 atoms, 140 k-points, 728-point k-mesh for the density of states, spin-polarised): 10 min on 16 vCPUs (AMD EPYC)."]}}